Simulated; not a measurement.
{"material": "amorphous SiO₂/largely crystalline HfO₂ with an oxide layer of 75% Dy and 25% Sr", "family": "dipole layers between amorphous silica and largely crystalline hafnia", "design": {"dopant": "Dy", "codopant": "Sr", "share": 25}, "added_cations_1e14_per_cm2": {"Dy": 5.44, "Sr": 1.81}, "method": "Learned potentials made this structure. NEP89 quenched the two films, and PET-MAD relaxed them, and then, with every mass set to 25 u, melted the middle of the stack at 5000 K, held it at 3200 K for 4.5 ps, cooled it to 1400 K in 9 ps and then to 100 K, and relaxed it. r²SCAN in our DFT code at 500 eV (PAW, Γ point, dipole correction) then relaxed it for up to 12 steps, towards 0.12 eV/Å. Atoms tagged 0 stayed where the potentials put them, and those tagged 2 moved as one body. The undoped stacks' and crystalline oxides' values were calculated beforehand in our DFT code, with the same PAW files. A threshold shift is the vacuum step of a blank, which is the same stack with a layer of HfO₂, less this stack's. The learned potential is poor for open 4f shells, so it melted Y in place of Dy, and only the DFT relaxation tells the two apart. There Dy is trivalent, with its 4f electrons held in the core, so their levels are left out of the gap.", "check_against_measurements": "This method missed its check: for six elements, differences between mean shifts were 0.32 V off, where 0.25 was allowed and predicting no change gives 0.44. That supports a large change's direction, and not its size. The other quantities are unchecked. Measured with Dy alone, in other stacks: about −0.25 V from a 1 nm cap, of which an unknown share reached the interface (Van Elshocht et al., Journal of Vacuum Science and Technology B 27, 209, 2009). Measured with Sr alone, in other stacks: the most negative of five caps of unknown dose (Kirsch et al., Applied Physics Letters, 2008), whose shifts were 0.25 to 0.6 V in size (Sivasubramani et al., VLSI Symposium 2007).", "limits": "There is no silicon channel, gate metal or fixed charge, and the layer was put at the interface by hand. The potentials have no explicit long-range electrostatics. PET-MAD's energies favour large dipoles more than r²SCAN's do, so it probably exaggerates differences between layers. The slab's free faces can set its gap. The melt's height is fixed by an assumed volume for each oxide, which the added thickness mostly repeats.", "note": "This is one small glass. Its step scatters from glass to glass by 0.6 to 1.2 V, depending on the layer, so only the mean of many is a prediction. A state's shares are as our DFT code divides it among the atoms, and another division would give other shares.", "caution": "Some of these results are doubtful; see the notes after them.", "zero_of_the_shifts": "The blank only adds HfO₂ to HfO₂, which should shift nothing, yet its vacuum step lies 0.26 ± 0.05 V from that of the stack with no layer, for an unknown cause. So the zero of these shifts is unsure by about that much, and those from the blank were mostly more negative than the measured ones.", "threshold_shift_of_all_cells_V": {"mean": -0.654, "standard_error": 0.077, "cells": 128, "mean_from_the_stack_with_no_layer": -0.39}, "r2SCAN": {"vacuum_step_hafnia_less_silica_eV": -0.784, "slab_gap_eV": 4.239, "highest_filled_state_shares": {"Si": 0.0, "O": 0.95, "Hf": 0.03, "Sr": 0.0, "Dy": 0.02}, "lowest_empty_state_shares": {"Si": 0.04, "O": 0.57, "Hf": 0.19, "Sr": 0.05, "Dy": 0.15}, "threshold_shift_V": -1.308, "largest_force_left_eV_per_angstrom": 0.094, "dopants": {"Dy": {"effective_coordination_number": 5.37, "oxygen_bond_angstrom": 2.272, "share_of_its_oxygens_on_Si": 0.32, "share_of_its_oxygens_on_Hf": 0.79}, "Sr": {"effective_coordination_number": 4.62, "oxygen_bond_angstrom": 2.575, "share_of_its_oxygens_on_Si": 0.22, "share_of_its_oxygens_on_Hf": 0.78}}, "Si_O_Si_bridges": 43, "oxygens_on_one_Si": 10, "O_O_bonds": 0}, "structure_from_the_learned_potentials": {"cell_angstrom": [10.5, 10.5, 29.0], "elements": "Si O Si Si Si O O O O Si O O Si O O O O O Si O O Si O O Si Si O Si O Si O O O O Si O O Si O Si O O O Si Si O Si Si Si O Si O O O Si O O O O O O O O Si O O O O O Si O O O Hf Hf Hf Hf Hf Hf O Hf O Hf O O O O O Hf Hf O O O O Hf O O O Hf O O O O O Hf O O O O Hf Hf Hf Hf O O O O O O O O Hf O Hf O O O Hf O O O O Hf O O O O Hf O Hf O O Hf O O O O Sr O Dy Dy Dy Dy Dy O O O O O O Dy Sr O", "tags": "1111011000111011111000110010011000100100011110010011110001100100001101111212212111112121222112222111121212112122121122111121122111221122222212221111111111111111111", "positions_angstrom": [[7.302, 9.204, 15.524], [7.116, 8.6, 17.038], [6.56, 6.073, 10.656], [2.649, 7.883, 9.267], [8.864, 7.868, 6.282], [0.198, 3.013, 12.318], [9.705, 7.326, 10.003], [5.533, 2.681, 6.62], [7.373, 4.471, 5.98], [2.384, 2.802, 8.835], [1.964, 1.087, 12.535], [9.326, 3.691, 10.173], [5.024, 3.438, 13.422], [10.433, 10.126, 8.51], [5.298, 0.395, 10.401], [8.733, 1.295, 9.688], [8.373, 9.412, 10.206], [3.171, 1.574, 9.565], [8.253, 7.947, 9.466], [9.747, 3.645, 5.331], [7.304, 3.575, 8.424], [9.928, 2.061, 5.711], [6.708, 5.951, 12.258], [9.893, 0.456, 11.881], [4.35, 5.27, 8.74], [6.373, 3.944, 7.13], [3.352, 9.354, 9.382], [0.784, 9.171, 7.498], [3.167, 4.187, 8.62], [0.386, 6.983, 11.076], [0.604, 5.36, 11.178], [6.188, 0.344, 5.601], [8.029, 0.079, 7.446], [1.421, 7.861, 8.184], [0.236, 3.822, 10.904], [2.064, 2.247, 7.372], [4.922, 0.519, 7.954], [5.676, 1.04, 11.808], [10.311, 8.581, 6.361], [8.949, 4.845, 6.112], [3.718, 6.763, 8.819], [0.118, 7.538, 12.557], [6.75, 7.612, 10.114], [8.556, 4.405, 8.98], [4.122, 0.291, 9.316], [1.906, 10.106, 6.815], [2.13, 1.106, 6.239], [8.543, 0.313, 10.972], [5.07, 1.144, 6.453], [5.334, 5.141, 7.471], [3.248, 0.981, 13.532], [4.604, 0.342, 12.843], [5.424, 2.655, 12.029], [6.374, 0.032, 15.375], [7.746, 10.481, 5.84], [3.649, 1.097, 5.655], [9.071, 6.394, 5.607], [5.249, 5.246, 10.119], [4.521, 8.394, 16.012], [9.815, 1.931, 7.34], [0.899, 1.515, 5.24], [3.789, 2.476, 14.041], [9.45, 4.824, 7.669], [9.256, 0.728, 8.279], [8.181, 7.773, 7.767], [7.981, 8.925, 5.401], [1.887, 7.55, 10.67], [7.276, 0.714, 11.945], [8.751, 1.072, 5.123], [0.365, 1.424, 12.775], [7.849, 5.598, 9.775], [1.216, 3.104, 9.864], [1.654, 8.92, 20.063], [7.0, 9.151, 23.447], [5.346, 7.452, 17.556], [8.75, 6.567, 22.348], [5.248, 1.315, 22.346], [3.65, 5.31, 19.752], [5.248, 6.565, 22.35], [8.906, 9.557, 15.374], [6.713, 5.81, 14.302], [4.981, 2.459, 16.628], [8.852, 2.417, 18.622], [3.262, 3.754, 18.377], [1.747, 10.446, 23.817], [7.008, 3.49, 18.251], [0.003, 5.158, 21.869], [1.766, 5.938, 20.216], [10.5, 9.154, 23.448], [1.748, 6.565, 22.353], [10.496, 10.408, 21.864], [1.75, 1.022, 20.145], [8.749, 3.921, 19.979], [3.497, 10.403, 21.862], [10.5, 3.902, 23.45], [7.0, 2.428, 22.058], [1.747, 2.752, 23.874], [3.542, 6.552, 18.077], [6.986, 5.006, 19.74], [8.587, 9.125, 19.723], [8.787, 6.391, 20.179], [8.75, 8.003, 23.875], [8.97, 2.5, 16.588], [5.248, 10.444, 23.819], [6.9, 10.256, 19.711], [0.0, 7.684, 22.058], [8.711, 1.094, 20.197], [5.216, 3.924, 20.006], [8.747, 10.444, 23.823], [3.27, 9.962, 19.667], [8.75, 1.316, 22.348], [3.5, 9.152, 23.446], [10.496, 10.032, 19.703], [1.749, 8.005, 23.877], [5.352, 1.066, 20.261], [3.63, 1.064, 18.383], [7.001, 10.402, 21.862], [3.498, 7.678, 22.061], [5.21, 9.126, 19.026], [0.028, 8.881, 17.899], [0.958, 8.281, 15.511], [5.25, 2.42, 18.679], [10.499, 2.436, 22.055], [1.811, 2.207, 18.366], [6.443, 3.548, 14.287], [7.0, 7.678, 22.059], [8.746, 5.194, 23.82], [1.605, 7.512, 17.308], [6.951, 1.016, 18.148], [0.075, 6.268, 18.008], [5.249, 2.752, 23.872], [3.495, 5.151, 21.866], [10.418, 5.18, 19.749], [5.259, 6.422, 20.238], [6.997, 5.152, 21.864], [3.498, 2.429, 22.059], [5.247, 5.193, 23.822], [3.498, 3.9, 23.45], [8.751, 2.753, 23.876], [1.746, 1.317, 22.344], [0.302, 3.519, 18.649], [5.249, 8.003, 23.873], [6.999, 3.9, 23.448], [1.749, 5.195, 23.829], [2.641, 9.337, 17.682], [6.93, 6.304, 18.228], [2.143, 5.905, 15.864], [2.982, 7.651, 14.214], [2.834, 10.485, 14.734], [8.751, 7.577, 18.252], [0.414, 0.05, 16.121], [9.574, 7.633, 14.372], [3.816, 4.559, 16.148], [7.0, 2.098, 15.914], [4.474, 4.935, 13.705], [10.493, 0.948, 18.219], [5.527, 5.911, 15.988], [7.172, 7.92, 14.469], [1.694, 2.031, 16.45], [8.645, 5.654, 14.758], [4.187, 0.002, 16.445], [0.051, 3.743, 15.384], [10.498, 1.371, 14.322]]}, "structure_after_r2SCAN": {"cell_angstrom": [10.5, 10.5, 29.0], "elements": "Si O Si Si Si O O O O Si O O Si O O O O O Si O O Si O O Si Si O Si O Si O O O O Si O O Si O Si O O O Si Si O Si Si Si O Si O O O Si O O O O O O O O Si O O O O O Si O O O Hf Hf Hf Hf Hf Hf O Hf O Hf O O O O O Hf Hf O O O O Hf O O O Hf O O O O O Hf O O O O Hf Hf Hf Hf O O O O O O O O Hf O Hf O O O Hf O O O O Hf O O O O Hf O Hf O O Hf O O O O Sr O Dy Dy Dy Dy Dy O O O O O O Dy Sr O", "tags": "1111011000111011111000110010011000100100011110010011110001100100001101111212212111112121222112222111121212112122121122111121122111221122222212221111111111111111111", "positions_angstrom": [[7.371, 8.852, 15.412], [7.116, 8.249, 16.918], [6.571, 6.026, 10.628], [2.641, 7.872, 9.259], [8.864, 7.868, 6.282], [0.208, 2.873, 12.243], [9.728, 7.252, 9.966], [5.533, 2.681, 6.62], [7.373, 4.471, 5.98], [2.384, 2.802, 8.835], [2.003, 0.955, 12.39], [9.258, 3.751, 10.216], [4.962, 3.308, 13.206], [10.433, 10.126, 8.51], [5.284, 0.217, 10.382], [8.711, 1.28, 9.684], [8.382, 9.345, 10.128], [3.206, 1.594, 9.572], [8.238, 7.843, 9.463], [9.747, 3.645, 5.331], [7.304, 3.575, 8.424], [9.928, 2.061, 5.711], [6.849, 5.725, 12.173], [9.933, 0.322, 11.756], [4.35, 5.27, 8.74], [6.373, 3.944, 7.13], [3.29, 9.362, 9.354], [0.784, 9.171, 7.498], [3.167, 4.187, 8.62], [0.4, 6.898, 11.031], [0.659, 5.275, 11.157], [6.188, 0.344, 5.601], [8.029, 0.079, 7.446], [1.421, 7.861, 8.184], [0.215, 3.755, 10.881], [2.064, 2.247, 7.372], [4.922, 0.519, 7.954], [5.687, 0.912, 11.752], [10.311, 8.581, 6.361], [8.949, 4.845, 6.112], [3.718, 6.763, 8.819], [0.101, 7.426, 12.501], [6.732, 7.597, 10.196], [8.551, 4.417, 8.961], [4.103, 0.27, 9.303], [1.906, 10.106, 6.815], [2.13, 1.106, 6.239], [8.548, 0.224, 10.917], [5.07, 1.144, 6.453], [5.334, 5.141, 7.471], [3.234, 0.855, 13.452], [4.655, 0.271, 12.854], [5.366, 2.52, 11.831], [6.436, -0.346, 15.196], [7.746, 10.481, 5.84], [3.649, 1.097, 5.655], [9.071, 6.394, 5.607], [5.25, 5.215, 10.108], [4.547, 7.938, 15.755], [9.815, 1.931, 7.34], [0.899, 1.515, 5.24], [3.707, 2.41, 13.9], [9.45, 4.824, 7.669], [9.256, 0.728, 8.279], [8.181, 7.773, 7.767], [7.981, 8.925, 5.401], [1.9, 7.481, 10.653], [7.287, 0.614, 11.909], [8.751, 1.072, 5.123], [0.403, 1.271, 12.658], [7.824, 5.696, 9.601], [1.132, 3.054, 9.772], [1.682, 8.411, 19.79], [7.012, 8.63, 23.183], [5.337, 6.99, 17.321], [8.762, 6.046, 22.084], [5.259, 0.794, 22.082], [3.658, 4.84, 19.506], [5.259, 6.043, 22.085], [8.978, 9.18, 15.267], [6.764, 5.49, 14.211], [4.977, 1.968, 16.402], [8.864, 1.928, 18.377], [3.269, 3.3, 18.151], [1.758, 9.924, 23.552], [7.001, 3.038, 17.96], [0.014, 4.637, 21.605], [1.77, 5.449, 19.956], [10.511, 8.632, 23.184], [1.759, 6.044, 22.088], [10.507, 9.886, 21.6], [1.754, 0.511, 19.902], [8.744, 3.437, 19.707], [3.508, 9.881, 21.598], [10.511, 3.38, 23.186], [7.011, 1.907, 21.794], [1.758, 2.23, 23.609], [3.537, 6.094, 17.838], [6.991, 4.53, 19.46], [8.614, 8.628, 19.481], [8.788, 5.901, 19.907], [8.762, 7.481, 23.611], [8.976, 2.089, 16.379], [5.259, 9.922, 23.554], [6.932, 9.754, 19.436], [0.011, 7.162, 21.794], [8.731, 0.585, 19.936], [5.231, 3.438, 19.752], [8.758, 9.923, 23.558], [3.292, 9.477, 19.416], [8.761, 0.794, 22.083], [3.511, 8.63, 23.182], [10.52, 9.539, 19.443], [1.76, 7.484, 23.612], [5.376, 0.556, 20.004], [3.646, 0.602, 18.149], [7.012, 9.88, 21.598], [3.509, 7.156, 21.796], [5.198, 8.646, 18.791], [0.061, 8.386, 17.674], [1.053, 7.853, 15.31], [5.286, 1.922, 18.452], [10.51, 1.914, 21.791], [1.836, 1.748, 18.163], [6.337, 3.295, 14.13], [7.011, 7.157, 21.795], [8.757, 4.672, 23.555], [1.621, 7.081, 17.101], [6.979, 0.572, 17.914], [0.068, 5.766, 17.721], [5.26, 2.23, 23.608], [3.506, 4.629, 21.602], [10.423, 4.705, 19.485], [5.274, 5.933, 19.968], [7.008, 4.631, 21.6], [3.509, 1.907, 21.794], [5.258, 4.672, 23.558], [3.509, 3.379, 23.185], [8.762, 2.231, 23.611], [1.757, 0.796, 22.08], [0.322, 3.043, 18.431], [5.26, 7.481, 23.608], [7.01, 3.378, 23.183], [1.76, 4.673, 23.565], [2.665, 8.906, 17.423], [6.935, 5.851, 17.961], [2.107, 5.372, 15.644], [3.059, 6.971, 13.984], [2.81, 10.33, 14.617], [8.763, 7.096, 18.005], [0.518, -0.307, 15.866], [9.631, 7.247, 14.32], [3.775, 4.018, 15.988], [7.006, 1.753, 15.679], [4.461, 4.821, 13.376], [10.536, 0.474, 17.957], [5.476, 5.439, 15.81], [7.234, 7.548, 14.392], [1.73, 1.713, 16.259], [8.671, 5.271, 14.693], [4.246, -0.45, 16.217], [0.098, 3.497, 15.413], [10.551, 1.121, 14.193]]}, "notes_on_the_results": {"known_limit": "Where our DFT code holds a lanthanide's 4f shell in the core, it uses pslibrary's PAW files with an added f projector. That projector was set by agreement with VASP, so a repeat in VASP isn't wholly independent. "}, "run_times": ["melt and quench of 2 cells with the learned potential PET-MAD, 64 runs (163 atoms): 3,008 to 5,317 s each on 4 vCPUs (AMD EPYC, Intel Xeon).", "r²SCAN relaxation in our DFT code, 128 runs (163 atoms): 132 to 800 s each on 16 vCPUs (AMD EPYC, Intel Xeon).", "HSE06 single point in our DFT code, 4 runs (163 atoms): 485 to 1,202 s each on 16 vCPUs (AMD EPYC, Intel Xeon)."]}